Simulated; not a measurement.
{"formula": "LuCd3", "space_group": "Cmcm", "property": "Bader charges", "method": {"name": "r²SCAN, with Bader's analysis of the density", "program": "our DFT code", "known_error": "In our tests on over 100 crystals, our DFT code's and VASP's mean charges of an element differed by 0.01 e in the median, and by about 0.3 e at most, in perchlorates, where our DFT code's match a calculation with all the electrons."}, "notes": ["Sites are numbered by element in the order of the structure's list, and are given only where an element's atoms differ by 0.05 e or more.", "A Bader charge is not an oxidation state: in a salt it's usually smaller, and in an alloy it also counts how the atoms share the space.", "Our own script averages the atoms' charges, and gives any maximum of the density on a bond between two like atoms of a non-metal or metalloid to those atoms.", "Electrons between the atoms, as in an electride, count as an atom's unless the density has a maximum there."], "caution": "The crystal's structure or ground state is in some doubt; see the notes after the results.", "values": {"mean_charges_e": {"Lu": 1.47, "Cd": -0.49}, "charges_of_unlike_sites_e": {"Cd1": -0.34, "Cd2": -0.57}, "mean_basin_volumes_Å3": {"Lu": 17.2, "Cd": 24.2}}, "structure": {"cell": {"a": 7.135, "b": 10.553, "c": 4.77}, "sites": [["Lu", "4c", 0, 0.1291, 0.25], ["Cd", "4c", 0, 0.6782, 0.25], ["Cd", "8g", 0.2139, 0.4029, 0.25]], "relaxed_in": "r²SCAN", "starting_structure": "a measured one from the Crystallography Open Database"}, "ground_state": {"method": "r²SCAN", "program": "our DFT code", "energy_above_hull_meV_per_atom": 0, "magnetic_order": "none"}, "notes_on_the_results": {"notes": ["The remaining notes are on the crystal's structure and ground state.", "Learned potentials relaxed some other structures of this formula and put them higher, and DFT didn't calculate them, so one may still be lower."]}, "run_times": {"this_property": ["Our DFT code, r²SCAN single point with Bader charges (8 atoms, 576 k-points): 49 s on 4 vCPUs (AMD EPYC)."]}}